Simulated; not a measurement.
{"formula": "CaCu2GeSi", "space_group": "I4mm", "property": "optical response and colour of a metal", "method": {"name": "r²SCAN", "program": "dft", "known_error": "In our tests on 21 metals, its reflectance near 633 nm missed the measured one by 4 percentage points in the median, but by 19 to 28 in copper, TiN and AuAl₂, and in an earlier test by 38 in VN."}, "notes": ["The spectrum is that of independent particles, without local fields or spin–orbit coupling. The free electrons' damping isn't calculated, but taken as 0.1 eV. The transitions between bands are smeared by 0.1 eV, and their lifetimes, which would smooth peaks and dips, are left out.", "A reflectance is a flat surface's at normal incidence, and the colour is that of its mirror reflection in daylight. They and ε are means over polarisations. The film is free-standing and has that mean ε, and the sunlight is AM1.5G. The sphere is far smaller than the wavelength, and a value for a range is a mean over photon energy. The dip is the lowest clear local minimum from 390 to 750 nm, and its place is only rough.", "r²SCAN puts the filled d bands of Cu too high, so any transitions from them begin too low, in a true metal by some tenths of an eV.", "The lowest plasmon is taken as the first energy at which ε₁ rises through zero with an ε₂ under 2, or under 5 if that zero is sharp. The strongest peak of energy loss can lie far higher. Over 8 eV ε₁ often grazes zero, so the plasmon can be many eV wide, and another zero could have counted. Its energy hasn't been tested against measurement."], "structure": {"cell": {"a": 4.072, "c": 10.021}, "sites": [["Ca", "2a", 0, 0, 0], ["Cu", "4b", 0, 0.5, 0.2455], ["Ge", "2a", 0, 0, 0.3816], ["Si", "2a", 0, 0, 0.6237]], "relaxed_in": "r²SCAN", "starting_structure": "a calculated one from the Open Quantum Materials Database"}, "values": {"unscreened_plasma_energy_of_free_electrons_eV": 5.93, "least_unscreened_plasma_energy_over_polarisations_eV": 5.5, "polarisation_of_plasmon_and_onset": "along c", "lowest_plasmon_eV": 14.92, "interband_onset_eV": null, "reflectance_percent": {"450 nm": 40, "550 nm": 34, "633 nm": 39, "650 nm": 40}, "permittivity_at_633_nm": {"ε1": 0.09, "ε2": 8.2}, "dip_in_reflectance": {"wavelength_nm": 570, "reflectance_percent": 33}, "interband_ε2": {"0.5 eV": 25, "0.75 eV": 22, "1 eV": 15, "1.25 eV": 11, "1.5 eV": 9.0, "2 eV": 7.8, "3 eV": 13, "5 eV": 7.4}, "colour_CIELAB": {"L*": 67, "a*": 3, "b*": -5, "C*": 6}, "sunlight_absorbed_by_an_opaque_piece_percent": 43, "daylight_through_a_10_nm_film_percent": 44, "width_of_hyperbolic_range_eV": 0.0, "absorption_of_a_small_sphere_in_water_um2_per_um3": {"400 to 700 nm": 18, "700 to 1350 nm": 9.8}, "mean_interband_ε2_from_800_to_2500_nm": 16}, "ground_state": {"method": "r²SCAN", "program": "dft", "energy_above_hull_meV_per_atom": 1, "magnetic_order": "none"}, "notes_on_the_results": {"notes": ["The free electrons' plasma energy is 5.93 eV (5.5 across c and 6.7 along c). The plasmon is given for light polarised along c, where the crystal conducts best. That polarisation's ε₁ first rises through zero at 2.07 eV, but with an ε₂ of 9.3 that is too damped to count as a plasmon. The lowest zero that is sharp, or has little loss, is the plasmon at 14.92 eV.", "Up to 8 eV, the mean ε₂ of the transitions between bands has local peaks of 25 at 0.5 eV, 14 at 3.1 eV and 12 at 4.0 eV. For light polarised along c, the ε₂ of the transitions between bands is already over 1 at 0.3 eV, the lowest energy that is looked at, so no onset is given. A clear window, in which it stays under 1 just above the plasmon, is looked for only where the plasmon lies under 5 eV.", "At 633 nm, by axis, ε is 1.3 + 8.2i across c and −2.4 + 8.2i along c. Depending on the polarisation, it reflects 36% across c and 46% along c, a contrast of 10 points.", "Between 0.5 and 5 eV, a small sphere of it in water absorbs with its most prominent peak at 1.80 eV, where its cross-section for each volume is 22 μm² per μm³ and ε is −0.67 + 7.3i for the polarisation that absorbs most. By 5 eV that cross-section has risen further, to 71. The sphere's plasmon needs ε₁ near −3.5 and a small ε₂.", "From 2.35 eV to 3.66 eV, ε₁ is negative for one polarisation and positive for another, and that is the widest of several such stretches. But to count as hyperbolic it has to be larger in size than ε₂ in both, and no such range is 0.05 eV wide. Within that stretch it comes nearest at 2.80 eV, where ε is 6.4 + 10i across c and −1.6 + 11i along c."]}, "run_times": {"this_property": ["r²SCAN single point with independent-particle optics (5 atoms, 864 k-points, 31 empty bands, k·p interpolation between the k-points): 5.3 min on 4 vCPUs (AMD EPYC)."]}}